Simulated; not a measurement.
{"formula": "Mn5SiP2", "space_group": "Immm", "property": "orbital make-up of the electronic states", "method": {"name": "r²SCAN, with Löwdin's projections of the states", "program": "our DFT code", "known_error": "In our tests on 61 crystals, our DFT code and VASP agreed within 0.05 eV on a centre and 1 point on a share nine times in ten, but another choice of orbitals often changes a share by 10 to 60% of itself, and typically moves a centre by 0.1 eV, or by 0.3 for an early metal's d and 0.7 for a metal's p."}, "notes": ["Our DFT code projects the states on free atoms' orbitals, made orthogonal by Löwdin's method, and our own script averages over energy, so counts and shares are approximate.", "A shell's centre is the mean energy of the middle 80% of its filled states, over all its element's atoms, and its marks are the means around their 10% and 90% points. Its count includes its share of the bonds, so a formally empty shell has one too.", "Energies are from the Fermi level, and states are counted down to −12 eV, or −17 for Si 3p and P 3p. A shell may have gaps between its marks, so its centre is a mean and needn't be a level. Weight in a distant band can pull a mark far out, and the centre too.", "Densities of states are of both spins, and are converged to about 5%, except beside narrow peaks and in dips. Those at the Fermi level are averaged over about 0.1 eV, so beside a steep edge they take in its tail.", "The rest of the states lies in shells that aren't named, such as most elements' outer s, or in no orbital, as between the atoms. Most metals' empty p shells aren't projected on, so their neighbours' counts and shares take in part of that weight.", "The remaining notes are on the crystal's structure and ground state.", "A non-collinear magnetic order, of which none was calculated, may be lower.", "r²SCAN can give a metal moments that are too large, or that the real one lacks, and can choose the wrong order.", "r²SCAN's large moments on Mn made several metals' volumes over 5% too large in our tests."], "caution": "The crystal's structure or ground state is in some doubt; see the notes after the results.", "structure": {"cell": {"a": 3.441, "b": 5.571, "c": 11.343}, "sites": [["Mn", "2a", 0, 0, 0], ["Mn", "8l", 0, 0.2408, 0.3729], ["Si", "2d", 0.5, 0, 0.5], ["P", "4i", 0, 0, 0.2041]], "relaxed_in": "r²SCAN", "starting_structure": "a calculated one from the Alexandria database"}, "values": {"filled_shells": {"Mn 3d": {"electrons_per_atom": 5.8, "centre_eV": -2.73, "lower_mark_eV": -4.9, "upper_mark_eV": -0.7}, "Si 3p": {"electrons_per_atom": 3.3, "centre_eV": -3.59, "lower_mark_eV": -6.3, "upper_mark_eV": -1.1}, "P 3p": {"electrons_per_atom": 4.0, "centre_eV": -4.48, "lower_mark_eV": -6.5, "upper_mark_eV": -1.4}}, "states_at_the_fermi_level_per_eV_per_atom": 0.52, "mean_states_per_eV_per_atom_in_ranges_from_the_fermi_level": {"−1.5 to 0 eV": 0.68, "−0.3 to 0 eV": 0.61, "0 to 0.3 eV": 0.54, "0 to 1.5 eV": 0.59}, "shares_at_the_fermi_level_percent": {"Mn 3d": 75, "P 3p": 8, "Si 3p": 6, "the rest": 11}, "states_at_the_fermi_level_per_eV_per_atom_of_its_element": {"Mn 3d": 0.62, "Si 3p": 0.26, "P 3p": 0.16}}, "ground_state": {"method": "r²SCAN", "program": "our DFT code", "energy_above_hull_meV_per_atom": 104, "magnetic_order": "ferrimagnetic", "kind_of_order_is_decided_in_this_method": false}, "notes_on_the_results": {"notes": ["Within 1.5 eV of the Fermi level the density of states, per eV and atom and averaged over about 0.1 eV, is highest (0.89) at −0.40 eV. Within 1.5 eV of the Fermi level it is lowest (0.50) at +1.00 eV.", "The remaining notes are on the crystal's structure and ground state.", "The magnetic order is undecided, since the runs disagree on how the lowest states rank.", "In its magnetic order, a distortion strains the crystal by up to 0.2% and shifts atoms by up to 0.03 Å, which is averaged out in the structure that is given."]}, "run_times": {"this_property": ["Our DFT code, r²SCAN single point with density of states (8 atoms, 847 k-points, 5,200-point k-mesh for the density of states, spin-polarised): 2.6 min on 16 vCPUs (Intel Xeon)."]}}